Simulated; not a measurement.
{"formula": "GaAlS3", "space_group": "Cc", "property": "phonon spectrum", "method": {"name": "harmonic phonons by finite displacements in r²SCAN", "program": "The DFT code for the forces and phonopy 4.13 for the dynamical matrices, with our own scripts for the force constants, their interpolation and the sums", "known_error": "In our tests of r²SCAN on insulators without moments, the highest optical frequency at Γ, without any longitudinal shift, was typically 1.3% from the measured one (91 crystals) and the entropy at 298 K 1.2% (62), with nine in ten within about 6 and 4%, but one soft polar mode was 30% too low. Those tests had phonopy's usual interpolation, and not this one, which hasn't been tested against measurement. It's least sure for the softest sound waves, which it can make too stiff or too soft, and so for the displacements, above all in layers, chains or molecules."}, "notes": ["The force constants are from frozen waves at 6 distinct wavevectors, on a superlattice that is at least 12 Å across.", "The LO–TO splitting is from Born charges and ε∞ found by perturbation theory with r²SCAN.", "The optical frequencies at Γ are without the shift of the longitudinal modes.", "The sums over the modes are given whether or not the crystal survives to each temperature, and leave out anharmonicity and thermal expansion.", "An instability between the calculated wavevectors could be missed, as could a weak one to a uniform strain.", "The Debye temperature is that of a Debye spectrum with the same mean frequency, and can lie far from the usual one, which rests on the sound waves.", "Wavevectors q are in the reciprocal axes of the conventional cell.", "The remaining notes are on the crystal's structure and ground state.", "The gap in r²SCAN is typically 20 to 30% too narrow, by our tests."], "caution": "The crystal's structure or ground state is in some doubt; see the notes after the results.", "values": {"has_imaginary_modes": false, "highest_frequency_cm-1": 534, "optical_frequencies_at_gamma_cm-1": [83, 93, 95, 113, 119, 130, 157, 164, 175, 185, 196, 228, 290, 300, 319, 322, 344, 356, 359, 385, 393, 400, 401, 408, 412, 491, 502], "highest_longitudinal_frequency_at_gamma_cm-1": 534, "frequencies_at_zone_boundary_cm-1": {"q = (1/2, 1/2, 0)": [54, 73, 87, 92, 105, 111, 116, 126, 128, 144, 148, 166, 176, 189, 238, 287, 299, 307, 332, 344, 349, 357, 389, 397, 404, 411, 418, 429, 499, 528], "q = (0, 0, 1/2)": [65, 65, 72, 72, 106, 106, 141, 141, 151, 151, 168, 168, 185, 185, 247, 247, 299, 299, 338, 338, 352, 352, 398, 398, 404, 404, 431, 431, 498, 498], "q = (1/2, 1/2, 1/2)": [66, 84, 90, 95, 106, 112, 121, 125, 135, 148, 156, 170, 182, 182, 256, 270, 281, 305, 335, 338, 346, 354, 390, 401, 403, 409, 425, 441, 502, 514], "q = (1, 0, 0)": [66, 75, 78, 98, 105, 109, 129, 134, 135, 142, 150, 160, 178, 195, 254, 272, 286, 310, 321, 343, 349, 360, 394, 400, 407, 410, 412, 427, 492, 533], "q = (1, 0, 1/2)": [77, 77, 83, 83, 108, 108, 119, 119, 133, 133, 163, 163, 184, 184, 260, 260, 311, 311, 336, 336, 347, 347, 390, 390, 404, 404, 437, 437, 507, 507]}, "dispersion_cm-1": {"(ζ, 0, 0)": {"ζ = 0": [0, 0, 0, 83, 93, 95, 113, 119, 130, 159, 164, 181, 185, 196, 228, 290, 311, 319, 322, 344, 356, 361, 392, 393, 401, 403, 408, 421, 491, 534], "ζ = 1/2*": [47, 50, 69, 85, 99, 101, 118, 131, 134, 148, 154, 176, 177, 197, 237, 288, 296, 314, 322, 347, 348, 361, 393, 399, 402, 407, 410, 424, 491, 533], "ζ = 1": [66, 75, 78, 98, 105, 109, 129, 134, 135, 142, 150, 160, 178, 195, 254, 272, 286, 310, 321, 343, 349, 360, 394, 400, 407, 410, 412, 427, 492, 533]}, "(0, ζ, 0)": {"ζ = 0": [0, 0, 0, 83, 93, 95, 114, 122, 130, 157, 164, 175, 187, 198, 228, 291, 300, 320, 322, 344, 359, 362, 385, 399, 400, 407, 412, 432, 502, 517], "ζ = 1/2*": [68, 72, 88, 94, 96, 103, 114, 128, 135, 136, 156, 161, 175, 190, 242, 283, 300, 308, 331, 343, 349, 358, 393, 396, 405, 410, 416, 430, 507, 520], "ζ = 1": [66, 75, 78, 98, 105, 109, 129, 134, 135, 142, 150, 160, 178, 195, 254, 272, 286, 310, 321, 343, 349, 360, 394, 400, 407, 410, 412, 427, 492, 533]}, "(0, 0, ζ)": {"ζ = 0": [0, 0, 0, 86, 93, 106, 113, 119, 131, 157, 164, 176, 185, 196, 230, 290, 302, 319, 336, 344, 356, 359, 393, 400, 401, 408, 408, 440, 491, 509], "ζ = 1/4*": [39, 40, 75, 84, 86, 111, 114, 133, 142, 159, 160, 180, 181, 191, 228, 281, 300, 309, 336, 342, 349, 357, 396, 399, 400, 408, 420, 437, 492, 505], "ζ = 1/2": [65, 65, 72, 72, 106, 106, 141, 141, 151, 151, 168, 168, 185, 185, 247, 247, 299, 299, 338, 338, 352, 352, 398, 398, 404, 404, 431, 431, 498, 498]}}, "density_of_states": {"bin_width_cm-1": 40, "percent_of_modes": [0, 6, 16, 14, 11, 1, 4, 8, 13, 7, 13, 0, 5, 1]}, "mean_frequency_cm-1": 257, "mean_frequency_by_element_cm-1": {"Ga": 180, "Al": 326, "S": 260}, "debye_temperature_of_the_mean_frequency_K": 493, "widest_gap_cm-1": 38, "branch_groups": [{"branches": 14, "range_cm-1": [0, 198], "kinetic_energy_percent": {"S": 55, "Ga": 30, "Al": 15}}, {"branches": 8, "range_cm-1": [228, 363], "kinetic_energy_percent": {"S": 78, "Ga": 16}}, {"branches": 6, "range_cm-1": [385, 453], "kinetic_energy_percent": {"S": 54, "Al": 37}}, {"branches": 2, "range_cm-1": [491, 534], "kinetic_energy_percent": {"Al": 60, "S": 40}}], "zero_point_energy_meV_per_atom": 47.8, "vibrational_free_energy_meV_per_atom": {"50 K": 47, "100 K": 45, "200 K": 31, "298 K": 9, "600 K": -100, "1000 K": -302}, "vibrational_entropy_J_per_K_mol_atoms": {"50 K": 2.3, "100 K": 7.7, "200 K": 18.0, "298 K": 26.0, "600 K": 42.0, "1000 K": 54.4}, "isochoric_heat_capacity_J_per_K_mol_atoms": {"50 K": 4.9, "100 K": 11.0, "200 K": 18.4, "298 K": 21.5, "600 K": 24.0, "1000 K": 24.6}, "isochoric_specific_heat_at_298_K_J_per_g_K": 0.556, "mean_on_site_force_constant_N_per_m": {"Ga": 186, "Al": 204, "S": 159}, "rms_displacement_along_one_axis_at_298_K_Å": {"Ga": 0.098, "Al": 0.097, "S": 0.104}, "rms_displacement_along_one_axis_at_0_K_Å": {"Ga": 0.044, "Al": 0.053, "S": 0.054}, "rms_displacement_by_axis_at_298_K_Å": {"Ga": {"a": 0.102, "b": 0.098, "c": 0.092}, "Al": {"a": 0.097, "b": 0.098, "c": 0.093}, "S": {"a": 0.105, "b": 0.103, "c": 0.108}}}, "structure": {"cell": {"a": 11.277, "b": 6.476, "c": 7.04, "beta": 121.31}, "sites": [["Ga", "4a", 0, 0.0996, 0], ["Al", "4a", 0.1583, 0.4325, 0.4885], ["S", "4a", 0.127, 0.09, 0.3844], ["S", "4a", 0.2933, 0.4208, 0.8701], ["S", "4a", 0.4588, 0.0887, 0.3562]], "relaxed_in": "r²SCAN", "starting_structure": "a calculated one, made by putting other elements into a structure from the Materials Project or the Crystallography Open Database and relaxing it with the learned potential PET-OMat"}, "ground_state": {"method": "r²SCAN", "program": "dft", "energy_above_hull_meV_per_atom": 10, "magnetic_order": "none"}, "notes_on_the_results": {"notes": ["For the interpolation, each force constant, apart from the dipoles' part, which is summed by Ewald's method, is shared among its pair's periodic images, with weights that fall as the seventh power of their distance, and the shares are then adjusted to meet Born and Huang's conditions of rotational invariance and zero stress. That leaves the modes at the superlattice's own wavevectors as they were calculated.", "The zone's boundary is listed only where a wave doubles the cell. The softest mode there has 46% of its kinetic energy on S, 41% on Ga and 13% on Al.", "The dispersion's lines are in the reciprocal axes of the conventional cell, and run from Γ up to the wave that doubles the primitive cell. A point with * is interpolated, which is least sure for the lowest branches, and can make a real mode imaginary, or an imaginary one real. At ζ = 0 the longitudinal modes have their shift for that direction.", "The remaining notes are on the crystal's structure and ground state.", "The crystal lies 10 meV per atom above another structure of this formula, one built by analogy with a form of GaCrSe₃, in space group Pnma."]}, "run_times": {"this_property": ["r²SCAN single point, 31 runs (10 atoms, 128 k-points): 15 to 25 s each on 4 vCPUs (AMD EPYC), summing to 11 min.", "r²SCAN single point, 107 runs (20 atoms, 64 k-points): 9 to 23 s each on 16 vCPUs, summing to 24 min.", "r²SCAN DFPT permittivity and Born charges with their ground state (10 atoms, 72 k-points, further k-points of its own for the field's response): 17 s on 16 vCPUs (AMD EPYC).", "phonopy, phonon spectrum and thermal properties from given force constants (10 atoms): 3 s on 4 vCPUs (Intel Xeon).", "phonopy, phonon spectrum and thermal properties from given force constants (10 atoms): 27 s on 1 vCPU (Intel Xeon).", "phonopy, phonon density of states from given force constants (10 atoms): 11 s on 1 vCPU (Intel Xeon).", "phonopy, phonon dispersion from given force constants (10 atoms): 1 s on 1 vCPU (Intel Xeon).", "Together these used 7.3 vCPU-hours."]}}